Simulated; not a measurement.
{"formula": "AgPS", "space_group": "Pnma", "property": "point defect", "of": {"defect": "As on S's site"}, "method": {"name": "HSE06 supercell at one k-point, with the atoms held where r²SCAN left them after a search in PBEsol, and corrected for its size", "program": "VASP 6.6.1, with our DFT code for the band gap and the permittivities, and pydefect 0.10.1 for the correction"}, "notes": ["Charges from +1 to −1 were calculated, in a supercell of 72 atoms whose images lie 11.8 Å apart. There, at one mean-value k-point, away from Γ, VASP relaxed nine defect structures with PBEsol, and then, with r²SCAN, the best at each charge that the defect held. A relaxation stops, often at its first step in the second functional, once it is predicted to gain under 4 meV more in the first or 8 meV in the second, and that gain is counted. One that runs out of steps may have up to 50 meV left. The size correction (after Kumagai and Oba) uses a static permittivity of 9.6 to 10.6 by axis, from our DFT code's perturbation theory with r²SCAN. That functional gives this crystal a direct gap of only 0.49 eV, so the permittivity is a rough one, from a coarse k-mesh that avoids the points of high symmetry.", "Only the nearest neighbours are listed, so longer bonds may be left out.", "The remaining notes are on the crystal's structure and ground state.", "r²SCAN puts Cu's and Ag's filled d levels too high, so such a compound's gap is typically 0.6 to 1.1 eV too narrow, and can close."], "caution": "Some of these results are doubtful; see the notes after them.", "values": {"host_band_gap_eV": 0.89, "stable_charges": [1, 0, -1], "transition_levels": [{"charges": "+1/0", "above_valence_band_eV": 0.1, "below_conduction_band_eV": 0.79}, {"charges": "0/-1", "above_valence_band_eV": 0.74, "below_conduction_band_eV": 0.15}]}, "structure": {"cell": {"a": 11.992, "b": 3.541, "c": 5.878}, "sites": [["Ag", "4c", 0.1468, 0.25, 0.0913], ["P", "4c", 0.0013, 0.25, 0.3739], ["S", "4c", 0.3428, 0.25, 0.2666]], "relaxed_in": "r²SCAN", "starting_structure": "a calculated one from the Alexandria database"}, "ground_state": {"method": "r²SCAN", "program": "our DFT code", "energy_above_hull_meV_per_atom": 35, "magnetic_order": "none"}, "notes_on_the_results": {"notes": ["VASP then ran HSE06 on three of the defect's structures and on the perfect cell, with the atoms held. Those are the states that were stable in r²SCAN or might become so, and the hybrid hasn't tested any other charge. The valence-band top is the perfect cell's highest level, moved by r²SCAN's step from its k-point to the true top, and the gap of 0.9 eV is HSE06's by our DFT code.", "As the Fermi level rises through the gap, the defect's charge goes from +1 to 0, then −1. (+1/0) lies 0.10 eV above the valence-band top and 0.79 eV below the conduction-band bottom. (0/−1) lies 0.74 eV above the valence-band top and 0.15 eV below the conduction-band bottom.", "Counting from the valence-band top, the study from r²SCAN's energies, in the same gap, has (+1/0) at 0.11 eV; (0/−1) at 0.75 eV.", "At a charge of −1, it has 1 P at 2.23 Å and 3 Ag at 2.52 to 2.55 Å, where S had 1 P at 2.07 Å and 3 Ag at 2.57 to 2.61 Å. At a charge of 0, with one unpaired electron and 45% of the atoms' spin on one As, it has 1 P at 2.28 Å and 3 Ag at 2.56 to 2.58 Å, where S had 1 P at 2.07 Å and 3 Ag at 2.57 to 2.61 Å. At a charge of +1, it has 1 P at 2.33 Å, 3 Ag at 2.58 to 2.63 Å and 1 S at 2.68 Å, where S had 1 P at 2.07 Å and 3 Ag at 2.57 to 2.61 Å, and lies 0.4 Å off the site.", "The level (+1/0) lies so near the valence-band top that the charge +1 may not be stable."], "on_the_method": {"known_error": "Only two deep acceptors' levels were checked, which were 0.06 and 0.13 eV deeper than measured."}}, "run_times": {"this_property": ["Our DFT code, r²SCAN single point (12 atoms, 48 k-points): 8 s on 4 vCPUs (AMD EPYC).", "Our DFT code, HSE06 single point with band energies (12 atoms, 64 k-points, bands at 1 k-point): 65 s on 16 vCPUs (AMD EPYC).", "Our DFT code, HSE06 single point (12 atoms, 64 k-points): 46 s on 16 vCPUs (AMD EPYC).", "Our DFT code, r²SCAN single point with band energies (12 atoms, 120 k-points, bands at 4 k-points): 10 s on 4 vCPUs (AMD EPYC).", "Our DFT code, r²SCAN DFPT permittivity and Born charges with their ground state (12 atoms, 30 k-points): 1.8 min on 16 vCPUs (AMD EPYC).", "Our DFT code, r²SCAN DFPT Γ-point phonons with their ground state (12 atoms, 30 k-points): 6.3 min on 16 vCPUs (AMD EPYC).", "pydefect, finite-size charge corrections, 10 runs: 2 to 3 s each on 4 vCPUs (AMD EPYC), summing to 28 s.", "Its runs, timed or not, include those on the perfect crystal, and the semilocal search for the defect's structures."]}}